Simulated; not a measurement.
{"formula": "Fe(SeO4)Cl", "space_group": "P4/nmm", "property": "relaxed structure and formation energy", "method": {"name": "r²SCAN+U (U = 2.5 eV on Fe)", "program": "dft", "known_error": "On oxides and halides with a U in our tests, it missed measured formation enthalpies by 0.03 eV per atom and volumes by 1% on average. Its competing phases and elements may have used any of our builds. Put on one zero, their energies agreed within 0.13 meV per atom in nine of ten, but about one magnetic run in fifty ended in another state."}, "notes": ["The hull is built from a list of measured and predicted phases of these elements, in the same method. Most of those were relaxed by a learned potential and then loosely by DFT, which in a few left the potential's cell as it was.", "The energies of the metals with a U, and of O₂, F₂ and Cl₂, each have a shift that is fitted to measured formation enthalpies.", "The formation energy is relative to Fe's fitted energy, trigonal Se, Cl₂'s fitted energy and O₂'s fitted energy.", "Our list of phases has no other structure of this formula, so none was compared.", "Its gap is called direct or indirect in the zone of the magnetic cell, which is twice as large as the crystal's primitive cell and folds its bands.", "In our tests on oxides, the gap in r²SCAN with a U missed measured ones by 0.5 eV on average, and was about as often too wide as too narrow.", "r²SCAN+U can choose the wrong magnetic order, or give one to a crystal that really has none."], "structure": {"origin_choice": 2, "cell": {"a": 6.566, "c": 4.826}, "sites": [["Fe", "2c", 0.25, 0.25, 0.1727], ["Se", "2a", 0.75, 0.25, 0], ["Cl", "2c", 0.25, 0.25, 0.6893], ["O", "8i", 0.25, 0.5518, 0.2076]], "relaxed_in": "r²SCAN+U (U = 2.5 eV on Fe)", "before_relaxation": {"source": "a calculated one from the Open Quantum Materials Database", "space_group": "P4/nmm", "origin_choice": 2, "cell": {"a": 6.546, "c": 4.87}, "sites": [["Fe", "2c", 0.25, 0.25, 0.1481], ["Se", "2a", 0.75, 0.25, 0], ["Cl", "2c", 0.25, 0.25, 0.689], ["O", "8i", 0.25, 0.5503, 0.2127]]}}, "values": {"formation_energy_eV_per_atom": -1.009, "energy_above_hull_meV_per_atom": 20, "band_gap_eV": 2.46, "gap_is_direct": false, "least_direct_gap_eV": 2.47, "density_g_per_cm3": 3.74, "volume_Å3_per_atom": 14.86, "magnetic_order": "antiferromagnetic", "kind_of_order_is_decided_in_this_method": true, "net_moment_μB_per_formula_unit": 0.0, "dimensions_of_bonding": 3, "is_polar": false, "nearest_neighbours_Å": {"Se–O": 1.64, "Fe–O": 1.99, "Fe–Cl": 2.33}, "neighbours": {"Fe": "4 O at 1.99 Å and 2 Cl at 2.33 and 2.49 Å [FeO₄Cl₂ octahedron, angles 85 to 95°]", "Se": "4 O at 1.64 Å [SeO₄ tetrahedron, angles 105 to 112°]", "Cl": "2 Fe at 2.33 and 2.49 Å (180° apart)", "O": "1 Se at 1.64 Å and 1 Fe at 1.99 Å (Se–O–Fe 138°)"}, "lowest_mixture_of_other_formulas": [{"formula": "Fe2(SeO4)3", "space_group": "P2_1/c", "share_of_atoms": 0.809, "formation_energy_eV_per_atom": -1.024, "structure_is_from": "the Materials Project"}, {"formula": "FeCl3", "space_group": "R-3", "share_of_atoms": 0.191, "formation_energy_eV_per_atom": -1.047, "structure_is_from": "the Materials Project"}], "energy_above_that_mixture_meV_per_atom": 20}, "notes_on_the_results": {"notes": ["DFT reaches this structure both by itself and after a learned potential has taken the relaxation's first steps. No distortion of lower symmetry was looked for, except any that an order of spins or orbitals brings, so the crystal may be unstable against one.", "Through its 2 Cl and 4 O, Fe shares corners with 2 Fe (Fe–Cl–Fe 180°) and 4 Se. Through its 4 O, Se shares corners with 4 Fe.", "Occupations of the d shells' natural orbitals, out of 1 for each spin, with U = 2.5 eV on Fe: Fe, majority 0.99 × 5 and minority 0.28, 0.23, 0.11, 0.09 × 2."]}, "run_times": {"relaxation_and_ground_state": ["The learned potential PET-OMat, first guess at the structure, which DFT may not use (14 atoms): 8 s on 4 vCPUs (AMD EPYC).", "r²SCAN+U single point, 16 runs: from 11 s (14 atoms, 48 k-points, light settings) to 36 s (14 atoms, 175 k-points, spin-polarised, light settings) on 4 vCPUs (Intel Xeon), summing to 6.2 min.", "r²SCAN+U single point, 8 runs (28 atoms, spin-polarised): from 11 s (4×4×4 k-mesh, light settings) to 34 s (96 k-points) on 16 vCPUs (Intel Xeon), summing to 2.2 min.", "r²SCAN+U relaxation, 3 runs (spin-polarised): from 10 s (14 atoms, 160 k-points, 2 steps) to 30 s (14 atoms, 48 k-points, 8 steps) on 16 vCPUs, summing to 66 s.", "r²SCAN+U relaxation (14 atoms, 36 k-points, spin-polarised, 7 steps): 35 s on 4 vCPUs (Intel Xeon).", "r²SCAN+U single point with band energies, 3 runs (28 atoms, 96 k-points, spin-polarised): from 20 s (bands at 41 k-points) to 51 s (bands at 57 k-points) on 16 vCPUs, summing to 98 s.", "Together these used 1.8 vCPU-hours."]}}